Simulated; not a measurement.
{"formula": "BiSnF5", "space_group": "C2/c", "property": "band gap under pressure", "method": {"name": "r²SCAN, from cells of slightly less and more volume with the shape and atoms relaxed, at 0 K", "program": "dft", "known_error": "In our tests of r²SCAN on nine mostly stiff crystals without moments, the gap's dE/d ln V was on average 1.0 eV from the measured one and its dE/dP 7 meV per GPa, though a soft crystal's error per GPa can be many times that."}, "notes": ["The slopes leave out spin–orbit coupling, which can change them.", "The remaining notes are on the crystal's structure and ground state.", "Without spin–orbit coupling, the gap in r²SCAN of a compound of Pb, Bi or Po can be far wider than the real one, as it is in PbTe and Bi₂Te₃.", "With spin–orbit coupling a gap in r²SCAN is usually too narrow, so it needn't be nearer the real one than the gap without."], "caution": "Some of these results are doubtful; see the notes after them.", "values": {"gap_slope_with_pressure_meV_per_GPa": 129, "gap_slope_with_log_volume_eV": -1.62, "least_direct_gap_slope_with_log_volume_eV": -2.35, "hydrostatic_bulk_modulus_GPa": 12.5}, "structure": {"cell": {"a": 9.002, "b": 7.538, "c": 8.737, "beta": 109.06}, "sites": [["Bi", "4a", 0, 0, 0], ["Sn", "4e", 0, 0.4839, 0.25], ["F", "4e", 0, 0.9211, 0.25], ["F", "8f", 0.0535, 0.2822, 0.108], ["F", "8f", 0.256, 0.07, 0.5847]], "relaxed_in": "r²SCAN", "starting_structure": "a calculated one from the Alexandria database"}, "ground_state": {"method": "r²SCAN", "program": "dft", "energy_above_hull_meV_per_atom": 93, "band_gap_eV": 3.54, "band_gap_with_spin_orbit_eV": 2.72, "magnetic_order": "none"}, "notes_on_the_results": {"notes": ["With 2% less and more volume (steps of 0.02 in ln V), and the shape and atoms relaxed, the pressure changes by +0.22 and −0.28 GPa, which is a bulk modulus of 12.5 GPa. Each 1% of volume changes a by 1.02%, b by 0.18% and c by 0.18%, and the angles too.", "The r²SCAN gap changes by +28 meV when squeezed and by −36 meV when stretched, so dE/d ln V is −1.62 eV and dE/dP is 129.5 meV per GPa.", "The least direct gap changes by +44 meV when squeezed and by −50 meV when stretched, so its dE/d ln V is −2.35 eV and its dE/dP is 188.4 meV per GPa.", "Its elastic constants didn't settle whether the structure is mechanically stable, and these results are for it with its symmetry kept."]}, "run_times": {"this_property": ["r²SCAN relaxation in a fixed cell, 9 runs (14 atoms, 147 k-points): from 11 s (1 step) to 21 s (5 steps) on 16 vCPUs (AMD EPYC), summing to 2.5 min.", "r²SCAN single point with band energies, 2 runs (14 atoms, 36 k-points): 7 s (bands at 60 k-points) and 8 s (bands at 59 k-points) on 16 vCPUs (AMD EPYC).", "r²SCAN single point with band energies (14 atoms, 36 k-points, bands at 42 k-points): 17 s on 4 vCPUs (AMD EPYC).", "Together these used 46 vCPU-minutes."]}}